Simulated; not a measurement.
{"formula": "LaAuSb", "space_group": "P6_3/mmc", "property": "Bader charges", "method": {"name": "r²SCAN+rVV10, with Bader's analysis of the density", "program": "our DFT code", "known_error": "In our tests on over 100 crystals, our DFT code's and VASP's mean charges of an element differed by 0.01 e in the median, and by about 0.3 e at most, in perchlorates, where our DFT code's match a calculation with all the electrons."}, "notes": ["Sites are numbered by element in the order of the structure's list, and are given only where an element's atoms differ by 0.05 e or more.", "A Bader charge is not an oxidation state: in a salt it's usually smaller, and in an alloy it also counts how the atoms share the space.", "Our own script averages the atoms' charges, and gives any maximum of the density on a bond between two like atoms of a non-metal or metalloid to those atoms.", "Electrons between the atoms, as in an electride, count as an atom's unless the density has a maximum there.", "The values leave out spin–orbit coupling."], "values": {"mean_charges_e": {"La": 1.6, "Au": -0.93, "Sb": -0.67}, "charges_of_unlike_sites_e": {"La1": 1.55, "La2": 1.64}, "mean_basin_volumes_Å3": {"La": 22.7, "Au": 25.7, "Sb": 31.5}}, "structure": {"cell": {"a": 4.662, "c": 16.991}, "sites": [["La", "2a", 0, 0, 0], ["La", "2b", 0, 0, 0.25], ["Au", "4f", "1/3", "2/3", 0.1611], ["Sb", "4f", "1/3", "2/3", 0.6115]], "relaxed_in": "r²SCAN+rVV10", "starting_structure": "a measured one from the Crystallography Open Database"}, "ground_state": {"method": "r²SCAN+rVV10", "program": "our DFT code", "energy_above_hull_meV_per_atom": 4, "magnetic_order": "none"}, "run_times": {"this_property": ["Our DFT code, r²SCAN+rVV10 single point with Bader charges (12 atoms, 363 k-points): 37 s on 4 vCPUs (AMD EPYC)."]}}